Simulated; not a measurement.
{"formula": "KPt2S3", "space_group": "R-3m", "property": "band gap", "method": {"name": "HSE06, without phonons or spin–orbit coupling, but for the values that name the coupling", "program": "dft", "known_error": "In our tests on nine compounds of Pd, Pt or Ir without moments, none an oxide, fluoride or chloride, HSE06 missed the measured gap by 0.3 eV on average, either way."}, "notes": ["The change that spin–orbit coupling makes to the gap is from HSE06 made self-consistent with it.", "Coordinates of k are in the reciprocal axes of the conventional cell."], "values": {"band_gap_eV": 2.12, "gap_type": "direct", "valence_top_at": "zone-boundary point k = (0, 0.5, 1)", "conduction_bottom_at": "zone-boundary point k = (0, 0.5, 1)", "least_direct_gap_eV": 2.12, "band_gap_with_spin_orbit_eV": 2.03, "least_direct_gap_with_spin_orbit_eV": 2.03}, "structure": {"cell": {"a": 7.087, "c": 19.208}, "sites": [["K", "6c", 0, 0, 0.194], ["Pt", "3a", 0, 0, 0], ["Pt", "9e", 0.5, 0, 0], ["S", "18h", 0.1704, 0.8296, 0.0613]], "relaxed_in": "r²SCAN", "starting_structure": "a measured one from the Crystallography Open Database"}, "ground_state": {"method": "r²SCAN", "program": "dft", "energy_above_hull_meV_per_atom": 0, "band_gap_eV": 1.42, "band_gap_with_spin_orbit_eV": 1.32, "magnetic_order": "none"}, "run_times": {"this_property": ["HSE06 single point, 2 runs (12 atoms): 12 s (16 k-points) and 17 s (4×4×4 k-mesh) on 16 vCPUs.", "HSE06+SOC single point (12 atoms, 16 k-points): 41 s on 16 vCPUs (AMD EPYC).", "Together these used 19 vCPU-minutes."]}}